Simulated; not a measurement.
{"formula": "AsS", "space_group": "Pbcn", "property": "point defect", "of": {"defect": "interstitial H"}, "method": {"name": "HSE06 supercell at one k-point, with the atoms held where r²SCAN+rVV10 left them after a search in PBEsol, and corrected for its size", "program": "VASP 6.6.1, with our DFT code for the band gap and the permittivities, and pydefect 0.10.1 for the correction", "known_error": "Hydrogen's levels were 0.09 eV from measured ones on average in eight semiconductors."}, "notes": ["Charges from +1 to −1 were calculated, in a supercell of 128 atoms whose images lie 12.8 Å apart. There, at one mean-value k-point, away from Γ, VASP relaxed 14 defect structures with PBEsol, and then, with r²SCAN+rVV10, the best at each charge that the defect held. A relaxation stops, often at its first step in the second functional, once it is predicted to gain under 4 meV more in the first or 8 meV in the second, and that gain is counted. One that runs out of steps may have up to 50 meV left. The size correction (after Kumagai and Oba) uses a static permittivity of 8.9 to 16.7 by axis.", "Only its likeliest places were calculated, so a lower one may have been missed. Only the nearest neighbours are listed, so longer bonds may be left out."], "caution": "The crystal's structure or ground state is in some doubt; see the notes after the results.", "structure": {"cell": {"a": 7.481, "b": 10.343, "c": 18.463}, "sites": [["As", "8d", 0.1215, 0.1419, 0.202], ["As", "8d", 0.1283, 0.3723, 0.7936], ["As", "8d", 0.13, 0.0904, 0.9069], ["As", "8d", 0.1363, 0.393, 0.0338], ["S", "8d", 0.1124, 0.3903, 0.5431], ["S", "8d", 0.1161, 0.0672, 0.666], ["S", "8d", 0.1339, 0.1153, 0.4487], ["S", "8d", 0.1354, 0.4175, 0.3257]], "relaxed_in": "r²SCAN+rVV10", "starting_structure": "a calculated one from the Open Quantum Materials Database"}, "values": {"host_band_gap_eV": 1.21, "stable_charges": [1, -1], "transition_levels": [{"charges": "+1/-1", "above_valence_band_eV": 0.87, "below_conduction_band_eV": 0.33}]}, "ground_state": {"method": "r²SCAN+rVV10", "program": "our DFT code", "energy_above_hull_meV_per_atom": 24, "magnetic_order": "none"}, "notes_on_the_results": {"notes": ["VASP then ran HSE06 on three of the defect's structures and on the perfect cell, with the atoms held. Those are the states that were stable in r²SCAN or might become so, and the hybrid hasn't tested any other charge. The valence-band top is the perfect cell's highest level, moved by r²SCAN's step from its k-point to the true top, and the gap of 1.2 eV is HSE06's by our DFT code.", "As the Fermi level rises through the gap, the defect's charge goes from +1 to −1. (+1/−1) lies 0.87 eV above the valence-band top and 0.33 eV below the conduction-band bottom. It takes more than one electron at once (negative U), and there the charge 0 lies 0.30 eV higher by a hydrogen-like estimate.", "Counting from the valence-band top, the study from r²SCAN+rVV10's energies, in the same gap, has (+1/−1) at 0.82 eV.", "At a charge of +1, it has 1 S at 1.39 Å. At a charge of −1, it has 1 As at 1.52 Å.", "The remaining notes are on the crystal's structure and ground state.", "The crystal lies 24 meV per atom above another structure of this formula, a measured one (COD 4102905) in space group P2_1/c, made of separate As₄S₄ molecules.", "At its size, the gap in r²SCAN+rVV10 is typically 20 to 40% too narrow, by our tests, and can be under half the real one."]}, "run_times": {"this_property": ["Our DFT code, r²SCAN single point, 2 runs (64 atoms): 16 s (8 k-points) and 33 s (30 k-points) on 16 vCPUs (AMD EPYC).", "Our DFT code, r²SCAN single point with band energies, 5 runs (64 atoms): from 25 s (24 k-points, bands at 4 k-points) to 57 s (24 k-points, bands at 36 k-points) on 16 vCPUs (AMD EPYC), summing to 2.8 min.", "Our DFT code, HSE06 single point with band energies (64 atoms, 4 k-points, bands at 1 k-point): 9.2 min on 32 vCPUs (AMD EPYC).", "Our DFT code, r²SCAN DFPT Γ-point phonons, permittivity and Born charges with their ground state (64 atoms, 30 k-points, further k-points of its own for the field's response): 17 min on 16 vCPUs (AMD EPYC).", "pydefect, finite-size charge corrections, 16 runs: 2 to 4 s each on 4 vCPUs (AMD EPYC), summing to 47 s.", "Its runs, timed or not, include those on the perfect crystal, and the semilocal search for the defect's structures."]}}